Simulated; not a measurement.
{"series": "Si2H6* + Cl* → SiH3SiH2* + HCl* on PtSi(011)", "what_changes": "the layer that covers the face", "about": "These values are gathered from the members' own records, and the series may have further members that aren't given here. A pair of members is compared in the methods that have both. The methods disagree on it if two put it in opposite orders, each by more than any stated margin, and it's otherwise too close to tell if one is within that margin. Signs are counted likewise. A percentage is null where the mean size is within the margin. Agreement between methods doesn't show that they're right.", "quantities": [{"quantity": "the top above the reactants, in eV", "methods_and_checks": ["Plane-wave PAW DFT. rev-vdW-DF2 made the structures and vibrations, from starts that learned potentials proposed, and r²SCAN+rVV10, optB88-vdW and RPBE are single points on those structures. optB88-vdW is close kin to rev-vdW-DF2, so their agreement shows little. RPBE has no dispersion, so it binds large fragments too weakly, to the slab and to each other. A star marks what is adsorbed. Energies are electronic, with no zero-point energy unless they say so. PET-MAD ran with D3 dispersion. A covered cell keeps its whole layer, and no barrier to getting through that is counted. Against 15 barriers of small molecules on Ru, Rh, Ir and NiAl, derived from measurements (three are those of functionals that match molecular beams, one of them RPBE), the mean absolute error was 0.41 eV (46% of the mean size) in rev-vdW-DF2, 0.50 (55%) in r²SCAN+rVV10, 0.35 (39%) in optB88-vdW and 0.16 (18%) in RPBE. On average rev-vdW-DF2 put the 7 from the gas 0.56 eV (77%) too low, the 5 splittings on the surface 0.29 eV (31%) too low and the 3 recombinations 0.28 eV (22%) too high. In rev-vdW-DF2, 29 differences between them of over 0.2 eV (0.87 on average) were 58% off, and 86% had the right sign. So rev-vdW-DF2 missed our pass mark (0.2 eV and 25%, with differences under 50% off and 85% right in sign). RPBE met it. Trends between faces are barely tested. No measured case had a halogen, a precursor or a large ligand, or was on Mo or a silicide. That check is of clean faces. Among spectators only two values were checked, water's binding among O on Ru and CO's barrier to burning among O on Rh (with 0.44 of a layer, against the measured 0.5), and the mean absolute error was 0.18 eV (20% of the mean size) in rev-vdW-DF2, 0.33 (37%) in r²SCAN+rVV10, 0.18 (21%) in optB88-vdW and 0.27 (30%) in RPBE. These are too few for a pass."], "members": [{"member": "none", "note": "On the lowest proposed path DFT couldn't converge this step's saddle, so the barrier is only an estimate, which may be too high or too low.", "rev-vdW-DF2": 0.71, "r²SCAN+rVV10": 0.7, "optB88-vdW": 0.82, "RPBE": 0.91}, {"member": "Cl*, 10 in the cell, or 6.3 a nm²", "note": "Its own record lists doubts. ", "rev-vdW-DF2": 1.57, "r²SCAN+rVV10": 1.66, "optB88-vdW": 1.64, "RPBE": 2.17}], "agreement": {"margin": 0.05, "all methods but RPBE": {"on_each_member's_sign": {"agree": 2, "disagree": 0}, "on_each_pair's_order": {"agree": 1, "disagree": 0}}, "all methods": {"on_each_member's_sign": {"agree": 2, "disagree": 0}, "on_each_pair's_order": {"agree": 1, "disagree": 0}}, "r²SCAN+rVV10 against rev-vdW-DF2": {"on_each_member's_sign": {"agree": 2, "disagree": 0}, "on_each_pair's_order": {"agree": 1, "disagree": 0}, "mean_difference": 0.04, "mean_absolute_difference_as_percent_of_the_mean_size": 4.4, "mean_absolute_difference_in_changes_between_members_as_percent_of_their_mean_size": 11.6}, "optB88-vdW against rev-vdW-DF2": {"on_each_member's_sign": {"agree": 2, "disagree": 0}, "on_each_pair's_order": {"agree": 1, "disagree": 0}, "mean_difference": 0.09, "mean_absolute_difference_as_percent_of_the_mean_size": 7.9, "mean_absolute_difference_in_changes_between_members_as_percent_of_their_mean_size": 4.7}, "RPBE against rev-vdW-DF2": {"on_each_member's_sign": {"agree": 2, "disagree": 0}, "on_each_pair's_order": {"agree": 1, "disagree": 0}, "mean_difference": 0.4, "mean_absolute_difference_as_percent_of_the_mean_size": 35.1, "mean_absolute_difference_in_changes_between_members_as_percent_of_their_mean_size": 46.5}}}]}